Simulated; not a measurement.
{"formula": "Ba2Mg4Zn3Ga", "space_group": "P-4m2", "property": "Bader charges", "method": {"name": "r²SCAN, with Bader's analysis of the density", "program": "our DFT code", "known_error": "In our tests on over 100 crystals, our DFT code's and VASP's mean charges of an element differed by 0.01 e in the median, and by about 0.3 e at most, in perchlorates, where our DFT code's match a calculation with all the electrons."}, "notes": ["Sites are numbered by element in the order of the structure's list, and are given only where an element's atoms differ by 0.05 e or more.", "A Bader charge is not an oxidation state: in a salt it's usually smaller, and in an alloy it also counts how the atoms share the space.", "Our own script averages the atoms' charges, and gives any maximum of the density on a bond between two like atoms of a non-metal or metalloid to those atoms.", "Electrons between the atoms, as in an electride, count as an atom's unless the density has a maximum there.", "The remaining notes are on the crystal's structure and ground state.", "r²SCAN can give a metal moments that are too large, or that the real one lacks, and can choose the wrong order."], "caution": "The crystal's structure or ground state is in some doubt; see the notes after the results.", "values": {"mean_charges_e": {"Ba": 1.17, "Mg": 1.22, "Zn": -1.83, "Ga": -1.74}, "charges_of_unlike_sites_e": {"Mg1": 1.18, "Mg2": 1.2, "Mg3": 1.26, "Zn1": -1.28, "Zn2": -2.11}, "mean_basin_volumes_Å3": {"Ba": 30.1, "Mg": 10.9, "Zn": 40.4, "Ga": 38.1}}, "structure": {"cell": {"a": 4.905, "c": 10.939}, "sites": [["Ba", "2g", 0, 0.5, 0.2632], ["Mg", "1a", 0, 0, 0], ["Mg", "1b", 0.5, 0.5, 0], ["Mg", "2g", 0, 0.5, 0.6243], ["Zn", "1c", 0.5, 0.5, 0.5], ["Zn", "2g", 0, 0.5, 0.8784], ["Ga", "1d", 0, 0, 0.5]], "relaxed_in": "r²SCAN", "starting_structure": "a calculated one from the Alexandria database"}, "ground_state": {"method": "r²SCAN", "program": "our DFT code", "energy_above_hull_meV_per_atom": 83, "magnetic_order": "ferromagnetic", "kind_of_order_is_decided_in_this_method": false}, "notes_on_the_results": {"notes": ["The remaining notes are on the crystal's structure and ground state.", "The magnetic order is undecided, since no order with opposed spins was tried."]}, "run_times": {"this_property": ["Our DFT code, r²SCAN single point with Bader charges (10 atoms, 384 k-points, spin-polarised): 49 s on 16 vCPUs (AMD EPYC)."]}}